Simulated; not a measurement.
{"formula": "ScZr2Ru2", "space_group": "Cmcm", "property": "optical response and colour of a metal", "method": {"name": "r²SCAN", "program": "dft", "known_error": "In our tests on 21 metals, its reflectance near 633 nm missed the measured one by 4 percentage points in the median, but by 19 to 28 in copper, TiN and AuAl₂, and in an earlier test by 38 in VN."}, "notes": ["The spectrum is that of independent particles, without local fields or spin–orbit coupling. The free electrons' damping isn't calculated, but taken as 0.1 eV. The transitions between bands are smeared by 0.1 eV, and their lifetimes, which would smooth peaks and dips, are left out.", "A reflectance is a flat surface's at normal incidence, and the colour is that of its mirror reflection in daylight. They and ε are means over polarisations. The film is free-standing and has that mean ε, and the sunlight is AM1.5G. The sphere is far smaller than the wavelength, and a value for a range is a mean over photon energy. The dip is the lowest clear local minimum from 390 to 750 nm, and its place is only rough.", "The lowest plasmon is taken as the first energy at which ε₁ rises through zero with an ε₂ under 2, or under 5 if that zero is sharp. The strongest peak of energy loss can lie far higher. Over 8 eV ε₁ often grazes zero, so the plasmon can be many eV wide, and another zero could have counted. Its energy hasn't been tested against measurement."], "values": {"unscreened_plasma_energy_of_free_electrons_eV": 3.83, "least_unscreened_plasma_energy_over_polarisations_eV": 2.72, "polarisation_of_plasmon_and_onset": "along a", "lowest_plasmon_eV": 13.34, "interband_onset_eV": null, "reflectance_percent": {"450 nm": 48, "550 nm": 52, "633 nm": 55, "650 nm": 55}, "permittivity_at_633_nm": {"ε1": 2.5, "ε2": 23}, "dip_in_reflectance": {"wavelength_nm": 440, "reflectance_percent": 48}, "interband_ε2": {"0.5 eV": 51, "0.75 eV": 34, "1 eV": 31, "1.25 eV": 33, "1.5 eV": 31, "2 eV": 23, "3 eV": 18, "5 eV": 12}, "colour_CIELAB": {"L*": 78, "a*": 0, "b*": 4, "C*": 4}, "sunlight_absorbed_by_an_opaque_piece_percent": 44, "daylight_through_a_10_nm_film_percent": 21, "width_of_hyperbolic_range_eV": 0.0, "absorption_of_a_small_sphere_in_water_um2_per_um3": {"400 to 700 nm": 12, "700 to 1350 nm": 4.2}, "mean_interband_ε2_from_800_to_2500_nm": 34}, "structure": {"cell": {"a": 3.283, "b": 23.525, "c": 4.725}, "sites": [["Sc", "4c", 0, 0.1424, 0.25], ["Zr", "4c", 0, 0.7665, 0.25], ["Zr", "4c", 0, 0.9513, 0.25], ["Ru", "4c", 0, 0.3562, 0.25], ["Ru", "4c", 0, 0.5468, 0.25]], "relaxed_in": "r²SCAN", "starting_structure": "a calculated one from the Alexandria database"}, "ground_state": {"method": "r²SCAN", "program": "dft", "energy_above_hull_meV_per_atom": 26, "magnetic_order": "none"}, "notes_on_the_results": {"notes": ["The free electrons' plasma energy is 3.83 eV (4.4 along a, 2.7 along b and 4.2 along c). The plasmon is given for light polarised along a, where the crystal conducts best. That polarisation's ε₁ first rises through zero at 0.78 eV, but with an ε₂ of 31 that is too damped to count as a plasmon. The lowest zero that is sharp, or has little loss, is the plasmon at 13.34 eV.", "Up to 8 eV, the mean ε₂ of the transitions between bands has a local peak of 21 at 3.8 eV. For light polarised along a, the ε₂ of the transitions between bands is already over 1 at 0.3 eV, the lowest energy that is looked at, so no onset is given. A clear window, in which it stays under 1 just above the plasmon, is looked for only where the plasmon lies under 5 eV.", "At 633 nm, depending on the polarisation, it reflects 55% along a, 53% along b and 55% along c, a contrast of 2 points.", "The absorption of a small sphere of it in water has no strong, clear peak between 0.5 and 5 eV, but rises to 43 μm² per μm³ by 5 eV. The sphere's plasmon needs ε₁ near −3.5 and a small ε₂.", "From 3.78 eV to 3.89 eV, ε₁ is negative for one polarisation and positive for another, and that is the widest of several such stretches. But to count as hyperbolic it has to be larger in size than ε₂ in both, and no such range is 0.05 eV wide. Within that stretch it comes nearest at 3.84 eV, where ε is −1.3 + 22i along a, −0.62 + 21i along b and 1.7 + 22i along c."]}, "run_times": {"this_property": ["r²SCAN single point with independent-particle optics (10 atoms, 405 k-points, 172 bands, k·p interpolation between the k-points): 2.8 min on 4 vCPUs (AMD EPYC)."]}}